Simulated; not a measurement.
{"formula": "PdGeS3", "space_group": "C2/m", "property": "point defect", "of": {"defect": "S on Ge's site"}, "method": {"name": "HSE06 supercell at one k-point, with the atoms held where r²SCAN+rVV10 left them after a search in PBEsol, and corrected for its size", "program": "VASP 6.6.1, with our DFT code for the band gap and the permittivities, and pydefect 0.10.1 for the correction", "known_error": "This sort of defect wasn't checked systematically, but donors' levels deeper than 0.1 eV were 0.3 eV from measured ones on average, and anion vacancies' 0.5 eV."}, "notes": ["Charges from +2 to 0 were calculated, in a supercell of 50 atoms whose images lie 9.9 Å apart. There, at one mean-value k-point, away from Γ, VASP relaxed ten defect structures with PBEsol, and then, with r²SCAN+rVV10, the best at each charge that the defect held. A relaxation stops, often at its first step in the second functional, once it is predicted to gain under 4 meV more in the first or 8 meV in the second, and that gain is counted. One that runs out of steps may have up to 50 meV left. The size correction (after Kumagai and Oba) uses a static permittivity of 5.9 to 11.2 by axis.", "Only the nearest neighbours are listed, so longer bonds may be left out.", "The remaining notes are on the crystal's structure and ground state.", "The gap in r²SCAN+rVV10 is typically 20 to 30% too narrow, by our tests."], "caution": "Some of these results are doubtful; see the notes after them.", "structure": {"cell": {"a": 14.185, "b": 3.462, "c": 9.102, "beta": 106.76}, "sites": [["Pd", "4i", 0.1137, 0, 0.4724], ["Ge", "4i", 0.4145, 0, 0.1917], ["S", "4i", 0.1289, 0, 0.9679], ["S", "4i", 0.3227, 0, 0.3543], ["S", "4i", 0.4221, 0, 0.7073]], "relaxed_in": "r²SCAN+rVV10", "starting_structure": "a calculated one from the Materials Project"}, "values": {"host_band_gap_eV": 2.23, "stable_charges": [1, 0], "further_charges_may_be_stable": true, "transition_levels": [{"charges": "+1/0", "above_valence_band_eV": 1.05, "below_conduction_band_eV": 1.17}]}, "ground_state": {"method": "r²SCAN+rVV10", "program": "our DFT code", "energy_above_hull_meV_per_atom": 0, "magnetic_order": "none"}, "notes_on_the_results": {"notes": ["VASP then ran HSE06 on two of the defect's structures and on the perfect cell, with the atoms held. Those are the states that were stable in r²SCAN or might become so, and the hybrid hasn't tested any other charge. The valence-band top is the perfect cell's highest level, moved by r²SCAN's step from its k-point to the true top, and the gap of 2.2 eV is HSE06's by our DFT code.", "As the Fermi level rises through the gap, the defect's charge goes from +1 to 0. (+1/0) lies 1.05 eV above the valence-band top and 1.17 eV below the conduction-band bottom. No negative state was found to be stable in the gap.", "Counting from the valence-band top, the study from r²SCAN+rVV10's energies, in the same gap, has (+1/0) at 0.99 eV.", "At a charge of +1, with one unpaired electron and 72% of the atoms' spin on one S and one Pd, it has 3 S at 2.08 to 2.16 Å, where Ge had 4 S at 2.23 Å (of which 1 S is now 2.91 Å away), and one S atom has moved 0.7 Å away from the defect's site. At a charge of 0, it has 3 S at 2.10 to 2.44 Å, where Ge had 4 S at 2.23 Å (of which 1 S is now 2.63 Å away).", "No run was made at a negative charge, since the search stops where PBEsol shows no level of the defect's own for more electrons, so such a state isn't ruled out."]}, "run_times": {"this_property": ["Our DFT code, r²SCAN single point, 2 runs (10 atoms): 12 s (60 k-points) and 22 s (225 k-points) on 4 vCPUs (AMD EPYC).", "Our DFT code, r²SCAN single point with band energies (10 atoms, 60 k-points, bands at 104 k-points): 7 s on 16 vCPUs (AMD EPYC).", "Our DFT code, r²SCAN single point with band energies, 3 runs (10 atoms): from 9 s (96 k-points, bands at 4 k-points) to 12 s (60 k-points, bands at 52 k-points) on 4 vCPUs (AMD EPYC), summing to 33 s.", "Our DFT code, HSE06 single point with band energies (10 atoms, 81 k-points, bands at 5 k-points): 1.8 min on 16 vCPUs (AMD EPYC).", "Our DFT code, r²SCAN DFPT Γ-point phonons, permittivity and Born charges with their ground state (10 atoms, 81 k-points, 192-point k-mesh for the density and further k-points of its own for the field's response): 65 s on 16 vCPUs (AMD EPYC).", "pydefect, finite-size charge corrections, 7 runs: 2 to 3 s each on 4 vCPUs, summing to 19 s.", "Its runs, timed or not, include those on the perfect crystal, and the semilocal search for the defect's structures."]}}